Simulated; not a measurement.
{"molecule": "GeMe4", "what": "How tetramethylgermane ionises, takes up an electron and breaks into ions, in the gas", "formula": "C4H12Ge", "ligands": {"Me": "methyl"}, "about": "Each species is calculated as one molecule in vacuum, in its lowest form found. Molecules are chosen to fill series, and some have never been made.", "series": ["The ions of MMe4, in the gas", "The ions of GeMe3X, in the gas", "The ions of GeX4, in the gas", "The ions of GeH₄₋ₙMeₙ, in the gas", "The ions of GeMeₙ, in the gas", "The ions of GeMe₄₋ₙEtₙ, in the gas", "The ions of GeMe₄₋ₙ(vinyl)ₙ, in the gas", "The ions of GeMe₄₋ₙ(SiH3)ₙ, in the gas", "The ions of GeMe₄₋ₙFₙ, in the gas", "The ions of GeMe₄₋ₙClₙ, in the gas", "The ions of GeMe₄₋ₙBrₙ, in the gas", "The ions of GeMe₄₋ₙIₙ, in the gas", "The ions of GeMe₄₋ₙ(NCO)ₙ, in the gas", "The ions of GeMe₄₋ₙ(NH2)ₙ, in the gas", "The ions of GeMe₄₋ₙ(NHMe)ₙ, in the gas", "The ions of GeMe₄₋ₙ(NMe2)ₙ, in the gas", "The ions of GeMe₄₋ₙ(OH)ₙ, in the gas", "The ions of GeMe₄₋ₙ(OMe)ₙ, in the gas", "The ions of GeMe₄₋ₙ(SMe)ₙ, in the gas", "Ions by the loss of Me from MMe4, in the gas", "Ions by the loss of Me from GeMe3X, in the gas", "Ions by the loss of X from GeMe3X, in the gas", "Ions by the loss of X from GeX4, in the gas", "Ions by the loss of Me from GeH₄₋ₙMeₙ, in the gas", "Ions by the loss of Me from GeMeₙ, in the gas", "Ions by the loss of Me from GeMe₄₋ₙFₙ, in the gas", "Ions by the loss of Me from GeMe₄₋ₙClₙ, in the gas", "Ions by the loss of Me from GeMe₄₋ₙBrₙ, in the gas", "Ions by the loss of Me from GeMe₄₋ₙIₙ, in the gas", "Ions by the loss of Me from GeMe₄₋ₙ(NH2)ₙ, in the gas", "Ions by the loss of Me from GeMe₄₋ₙ(OH)ₙ, in the gas", "Ions by the loss of Me from GeMe₄₋ₙ(OMe)ₙ, in the gas"], "method": {"program": "PySCF 2.15.1, with density fitting. Our own code converges most of its orbitals, by direct minimisation, moves the atoms, and does some of its sums in a faster order.", "structures": "Relaxed in ωB97X-D3(BJ) and def2-TZVP (def2-SVP on C and H past 12 atoms), with core potentials beyond Kr, and with diffuse s and p functions for an anion. Differences of its forces gave the harmonic vibrations. Hirshfeld's charges and spins rest on spherical, spin-restricted Hartree–Fock atoms in their ground configurations, with fractional fillings.", "search": "A neutral's shapes, conformers and spins were searched with the learned potential OrbMol-v2, and then with DFT. Each ion was relaxed in its likely spins, first in def2-SVP, from the neutral's structure, from forms that the potential proposed and, with up to 8 atoms, from stretched and bent ones. It's the lowest form that any start reached, even if its bonds changed. Other isomers weren't searched for, and may lie lower.", "energies": "Differences of single points on those structures, with all electrons and scalar relativity (X2C), in x2c-TZVPPall with diffuse s, p and d functions (on H, x2c-TZVPall with a diffuse s). Each electronic state is the lowest found in ωB97X-D3(BJ), and the other methods start from it. Open shells are unrestricted, and so is a singlet where that was found to lower it. The main method is ωB97M-V, whose VV10 term is added after convergence, and B2GP-PLYP is a double hybrid. Each species has the spin that is lowest in ωB97M-V, unless all three other functionals put another lower. PBE0, and r²SCAN more so, tend to spread a hole or an extra electron too widely, which makes such ions too stable. An anion counts only if it holds its electron, in ωB97M-V and at its own structure, since the energy of one that doesn't depends on the basis.", "CCSD(T)": "On BHandHLYP's determinant of the same state, in x2c-QZVPPall with diffuse s to f functions (on H, x2c-TZVPPall with diffuse s and p). The empty orbitals are cut to the natural ones with fillings over about 10⁻⁴, and MP2 adds the rest. The valence is correlated, with the outer core of groups 1 to 12 and the filled d shell of groups 13 and 14. It isn't extrapolated to a complete basis.", "shared_terms": "Every method's value includes the same spin–orbit shift, from two-component X2C with Boettger's screening, in a split-valence basis, with 30% exact and 70% non-collinear Slater exchange, whose spin part is scaled where a transition metal's spin would otherwise change. In tests that scaling itself lowered a state by up to 0.14 eV (2% of an ionisation energy), and which states had it isn't recorded. The shift can also miss much of a degenerate level's lowering, which matters most in small radicals of heavy metals. Adiabatic values and thresholds are for 0 K, with the same unscaled zero-point energies. Vertical ones have none. An affinity is positive where the anion lies below the neutral.", "neutrals_whose_search_was_refined_in_PBE0-D3(BJ)_in_dft": ["GeMe4", "GeMe3", "CH3"]}, "checks_against_measurements": ["On 58 measured vertical ionisation energies of main-group molecules (all closed-shell, and mostly halides, hydrides and organics), ωB97M-V is off by a mean of 0.14 eV (1.3%), which passes the limit of 3% that was set beforehand, as do its trends. It had no case like this one, so this counts as unchecked.", "On 34 measured adiabatic ionisation energies of main-group molecules (mostly small hydrides, halides and alkyls, and none of Ga, In, Sn or Zn), ωB97M-V is off by a mean of 0.16 eV (1.6%), which passes the limit of 3% that was set beforehand, as do its trends. It had no case like this one, so this counts as unchecked.", "On 16 measured thresholds of dissociative ionisation (of halomethanes, three hydrides and three carbonyls), ωB97M-V is off by a mean of 0.25 eV (2.1%), which passes the limit of 3% that was set beforehand, as do its trends. It had no case like this one, so this counts as unchecked.", "Vertical affinities and the other thresholds have no check of their own."], "check_of_the_search": "120 of these molecules, of up to 25 atoms, were drawn at random and calculated again from other starts, with twice the search. Of 63 main-group ones, 59 kept their ionisation energies and adiabatic affinity within 0.05 eV (about 0.5% of an ionisation energy), and in 1 a value changed by over 0.2 eV or only one search found the ion. Of 57 with a transition metal, 54 kept their ionisation energies and adiabatic affinity within 0.05 eV (about 0.5% of an ionisation energy), and in none a value changed by over 0.2 eV or only one search found the ion.", "check_in_a_second_code": "Psi4 1.11 repeated ωB97M-V's single points for 56 small molecules drawn at random, from its own first guess and with no search for the electronic state. Of 99 adiabatic ionisation energies and affinities, 88 agree within 0.02 eV (about 0.2% of an ionisation energy, or 1% of an affinity), and 9 differ by over 0.1 eV. In 8 of those Psi4's total energies are the higher, as they would be if it stopped in a higher state. The median difference is 0.3 meV. ", "ionisation": {"vertical_ionisation_energy": {"eV": {"ωB97M-V": 10.07, "PBE0-D3(BJ)": 9.83, "r²SCAN-D4": 9.64, "B2GP-PLYP-D3(BJ)": 10.06, "CCSD(T)": 10.24}, "agreement": "They agree on its sign, and span 0.60 eV (6% of ωB97M-V's).", "of_which_eV": {"spin–orbit": -0.03}}, "adiabatic_ionisation_energy": {"eV": {"ωB97M-V": 8.99, "PBE0-D3(BJ)": 8.87, "r²SCAN-D4": 8.77, "B2GP-PLYP-D3(BJ)": 8.97, "CCSD(T)": 9.11}, "agreement": "They agree on its sign, and span 0.34 eV (4% of ωB97M-V's).", "of_which_eV": {"zero-point": -0.08, "spin–orbit": 0.0}}, "the_ion's_relaxation_from_the_neutral's_structure_in_ωB97M-V_eV": -1.04, "the_orbital_that_is_emptied_in_ωB97M-V": {"percent_on": {"C 2p": 67, "Ge 4p": 18, "H 1s": 10}, "rms_radius_Å": 2.0, "without_that_electron_it_is_a": "doublet"}}, "attachment": {"notes": ["At the neutral's structure, GeMe4⁻ isn't bound in these calculations, so no vertical affinity is given.", "No form of GeMe4⁻ was found that holds its electron and lies less than 1 eV above GeMe4, in ωB97X-D3(BJ) and without zero-point energy."]}, "breaking": {"a_threshold_is": "The least energy that an electron has to bring, for two parts at rest in their lowest forms. An ion can appear later than that, since no barrier or rate of breaking is calculated, and attachment happens only at the molecule's resonances, which aren't calculated either. A negative threshold means that the step gives out energy. To break a bond into neutrals or an ion pair, an electron usually has to excite the molecule first, which can take several eV more than the energy given. Only the breaks that are listed were calculated, and another, such as one within a ligand or the loss of H2 or HX, may need less.", "breaks": [{"parts": [{"species": "GeMe3", "name": "trimethylgermanium", "spins": {"GeMe3": "doublet", "GeMe3⁺": "singlet", "GeMe3⁻": "singlet"}, "in_ωB97M-V_eV": {"adiabatic ionisation energy": 6.23, "adiabatic electron affinity": 1.22}}, {"species": "CH3", "name": "methyl radical", "spins": {"CH3": "doublet", "CH3⁺": "singlet", "CH3⁻": "singlet"}, "in_ωB97M-V_eV": {"adiabatic ionisation energy": 9.74, "adiabatic electron affinity": 0.05}}], "thresholds": [{"bond dissociation energy at 0 K": "GeMe4 → GeMe3 + CH3", "eV": {"ωB97M-V": 3.44, "PBE0-D3(BJ)": 3.34, "r²SCAN-D4": 3.17, "B2GP-PLYP-D3(BJ)": 3.4, "CCSD(T)": 3.48}, "agreement": "They agree on its sign, and span 0.31 eV (9% of ωB97M-V's).", "of_which_eV": {"zero-point": -0.21, "spin–orbit": 0.0}}, {"dissociative ionisation": "e⁻ + GeMe4 → GeMe3⁺ + CH3 + 2 e⁻", "eV": {"ωB97M-V": 9.68, "PBE0-D3(BJ)": 9.61, "r²SCAN-D4": 9.53, "B2GP-PLYP-D3(BJ)": 9.65, "CCSD(T)": 9.81}, "agreement": "They agree on its sign, and span 0.28 eV (3% of ωB97M-V's).", "of_which_eV": {"zero-point": -0.21, "spin–orbit": 0.0}, "dissociation_energy_of_GeMe4⁺_into_these_in_ωB97M-V_eV": 0.69}, {"dissociative ionisation": "e⁻ + GeMe4 → GeMe3 + CH3⁺ + 2 e⁻", "eV": {"ωB97M-V": 13.18, "PBE0-D3(BJ)": 13.34, "r²SCAN-D4": 13.32, "B2GP-PLYP-D3(BJ)": 13.17, "CCSD(T)": 13.29}, "agreement": "They agree on its sign, and span 0.17 eV (1% of ωB97M-V's).", "of_which_eV": {"zero-point": -0.17, "spin–orbit": 0.0}, "dissociation_energy_of_GeMe4⁺_into_these_in_ωB97M-V_eV": 4.19}, {"dissociative attachment": "e⁻ + GeMe4 → GeMe3⁻ + CH3", "eV": {"ωB97M-V": 2.22, "PBE0-D3(BJ)": 2.24, "r²SCAN-D4": 2.04, "B2GP-PLYP-D3(BJ)": 2.24, "CCSD(T)": 2.22}, "agreement": "They agree on its sign, and span 0.20 eV (9% of ωB97M-V's).", "of_which_eV": {"zero-point": -0.28, "spin–orbit": 0.0}}, {"dissociative attachment": "e⁻ + GeMe4 → GeMe3 + CH3⁻", "eV": {"ωB97M-V": 3.39, "PBE0-D3(BJ)": 3.42, "r²SCAN-D4": 3.3, "B2GP-PLYP-D3(BJ)": 3.45, "CCSD(T)": 3.43}, "agreement": "They agree on its sign, and span 0.15 eV (4% of ωB97M-V's).", "of_which_eV": {"zero-point": -0.24, "spin–orbit": 0.0}}, {"ion pair": "e⁻ + GeMe4 → GeMe3⁺ + CH3⁻ + e⁻", "eV": {"ωB97M-V": 9.62, "PBE0-D3(BJ)": 9.68, "r²SCAN-D4": 9.66, "B2GP-PLYP-D3(BJ)": 9.7, "CCSD(T)": 9.75}, "agreement": "They agree on its sign, and span 0.13 eV (1% of ωB97M-V's).", "of_which_eV": {"zero-point": -0.24, "spin–orbit": 0.0}}]}], "notes": ["In ωB97M-V the lowest dissociative ionisation here is e⁻ + GeMe4 → GeMe3⁺ + CH3 + 2 e⁻, at 9.68 eV. It's the lowest in the other methods too.", "In ωB97M-V the lowest dissociative attachment here is e⁻ + GeMe4 → GeMe3⁻ + CH3, at 2.22 eV. It's the lowest in the other methods too."]}, "structures": [{"species": "GeMe4", "spin": "singlet", "in_ωB97X-D3(BJ)": {"parts": [{"part": "Ge", "count": 1, "Hirshfeld_charge_e": 0.4}, {"part": "Me", "count": 4, "distances_Å": {"Ge–C": 1.954}, "Hirshfeld_charge_e": -0.1}], "angles_degrees": {"C–Ge–C": [109, 110]}, "zero_point_energy_eV": 3.996, "atoms_Å": "Ge 0.000 0.000 0.000; C -0.847 -1.378 1.096; H -1.870 -1.583 0.743; H -0.904 -1.060 2.149; H -0.274 -2.318 1.052; C -1.044 1.649 0.106; H -1.102 2.007 1.146; H -0.584 2.441 -0.505; H -2.069 1.484 -0.259; C 1.810 0.333 0.657; H 1.788 0.674 1.704; H 2.307 1.109 0.054; H 2.417 -0.584 0.606; C 0.081 -0.602 -1.858; H -0.929 -0.796 -2.249; H 0.667 -1.531 -1.941; H 0.555 0.161 -2.494"}}, {"species": "GeMe4⁺", "spin": "doublet", "⟨S²⟩_in_ωB97M-V": 0.75, "starts_relaxed": {"by the learned potential": 18, "by DFT": 2}, "in_ωB97X-D3(BJ)": {"parts": [{"part": "Ge", "count": 1, "Hirshfeld_charge_e": 0.55, "Hirshfeld_spin": 0.17}, {"part": "Me", "count": 3, "distances_Å": {"Ge–C": 1.92}, "Hirshfeld_charge_e": 0.05, "Hirshfeld_spin": 0.04}, {"part": "Me", "count": 1, "distances_Å": {"Ge–C": 2.355}, "Hirshfeld_charge_e": 0.3, "Hirshfeld_spin": 0.71}], "angles_degrees": {"C–Ge–C": [98, 118]}, "zero_point_energy_eV": 3.915, "atoms_Å": "Ge 0.000 0.000 0.000; C -1.107 -1.058 1.157; H -2.126 -1.160 0.758; H -1.139 -0.644 2.175; H -0.657 -2.065 1.210; C -1.231 2.003 0.127; H -1.151 2.164 1.208; H -0.603 2.611 -0.533; H -2.180 1.624 -0.269; C 1.658 0.672 0.696; H 1.544 1.035 1.727; H 2.071 1.465 0.058; H 2.374 -0.169 0.705; C -0.145 -0.274 -1.894; H -1.191 -0.399 -2.205; H 0.398 -1.205 -2.133; H 0.322 0.547 -2.457"}}], "run_times": ["ωB97X-D3(BJ) relaxations of a neutral species, with its vibrations, and its single points in four functionals and with spin–orbit coupling, and its ions at that structure, its Hartree–Fock orbitals and its dipole in small fields, in PySCF (17 atoms): 497 s on 8 vCPUs (AMD EPYC).", "CCSD(T) in a quadruple-zeta basis, in PySCF, 9 runs (13 to 17 atoms): 97 to 1,693 s each on 16 vCPUs (AMD EPYC).", "search over the ions' shapes, conformers and spins, with the learned potential OrbMol-v2, 3 runs (4 to 17 atoms): 24 to 46 s each on 4 vCPUs (AMD EPYC).", "ωB97X-D3(BJ) relaxations of a cation, with its vibrations, and its single points in four functionals and with spin–orbit coupling, in PySCF (17 atoms): 374 s on 8 vCPUs (Intel Xeon).", "ωB97X-D3(BJ) relaxations of an anion, in PySCF (17 atoms): 154 s on 8 vCPUs (AMD EPYC).", "ωB97X-D3(BJ) relaxations of a neutral species, with its vibrations, and its single points in four functionals and with spin–orbit coupling, and its ions at that structure, its Hartree–Fock orbitals and its dipole in small fields, in PySCF, 2 runs (4 to 13 atoms): 35 to 501 s each on 4 vCPUs (AMD EPYC).", "ωB97X-D3(BJ) relaxations of a cation, with its vibrations, and its single points in four functionals and with spin–orbit coupling, in PySCF, 2 runs (4 to 13 atoms): 17 to 263 s each on 4 vCPUs (AMD EPYC).", "ωB97X-D3(BJ) relaxations of an anion, with its vibrations, and its single points in four functionals and with spin–orbit coupling, in PySCF, 2 runs (4 to 13 atoms): 29 to 331 s each on 4 vCPUs (AMD EPYC).", "CCSD(T) in a quadruple-zeta basis, in PySCF, 3 runs (4 atoms): 9 to 14 s each on 4 vCPUs (AMD EPYC)."]}